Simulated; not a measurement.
{"title": "Ligand's removal by adsorbed hydrogen, on bare Mo(110): first HNMe₂ dissociates at a bond to H; and in this step the two parts join again and leave", "sort": "ligand's removal by adsorbed hydrogen", "process": "Steps of this sort occur in the reducing step of a metal's deposition. These molecules and this surface are one of many combinations that were calculated for comparison, and need not be a working process.", "equation": "NMe₂* + H* → HNMe₂", "notation": "A star marks what is bound to the surface.", "surface": "bare Mo(110), carrying the product of HNMe₂ → NMe₂* + H*", "molecules": ["HNMe₂, dimethylamine"], "series": [{"series": "on several surfaces: first HNMe₂ dissociates at a bond to H; and in this step the two parts join again and leave", "what_changes": "the surface", "here": "bare Mo(110)"}, {"series": "on bare Mo(110): first HL dissociates at a bond to H; and in this step the two parts join again and leave", "what_changes": "the ligand L", "here": "NMe₂"}], "method": {"slab": "The slab was cut from the bulk crystal, with 4 atomic layers. The lowest 2 are held at the bulk's places. The cell has r²SCAN+rVV10's own lattice constants. For this record DFT relaxed all but the 32 held atoms of the slab's 74 (Mo₆₄C₂H₇N), in a periodic cell of 10.89 by 10.89 Å at 109° (1.12 nm²) that is 22.5 Å high.", "dft": "Plane-wave PAW DFT in our DFT code, with a cutoff of 510 eV (around which the plane waves fade out), a 3×3 mesh of k-points centred on Γ, Gaussian smearing of 0.2 eV and a dipole correction. Each gas is one molecule in a box, at the same cutoff. Structures were converged on r²SCAN+rVV10's own forces, to 0.03 eV/Å unless a doubt says otherwise, by our optimiser, in which a learned potential only chooses the next point. Each energy is then a single point with a search for lower electronic states, magnetic ones included. The values in rev-vdW-DF2 and RPBE are such single points on r²SCAN+rVV10's structures, and not those methods' own minima or saddles. RPBE has no dispersion term, so can put a state that dispersion binds, as it does a large adsorbed molecule, far too high.", "search": "Paths were searched with the potential PET-MAD (PET-MAD-S 1.6, learned from r²SCAN without spin), with D3(BJ) added. From 1 choice of reacting atoms it relaxed 208 poses with the bonds half made, tried to climb from 20 of them to saddles, and drove the bonds from 20 other starts, and found 40 paths, repeats included. A second learned potential made 132 further searches for saddles. The path that is given began as the second potential's proposal. 5 of the lowest paths were then tried in DFT. The record gives one that runs downhill from the gas if there is one, and otherwise the lowest, preferring those without side reactions. Each saddle has a negative curvature in DFT, and was followed down on both sides. A lower path, or another reaction altogether, may exist.", "zero_point_terms": "They are harmonic, from the vibrations of 14 atoms at and around the reacting bonds, with all the others held. Each is for r²SCAN+rVV10's own states, and needn't suit a method whose value is between others.", "warnings": "The optimiser's points go through the program's interface for dynamics, which can warn of a trajectory's energy whenever the search jumps to an unrelated structure. A real change of electronic state at a given structure shows against its single point, and is then listed as a doubt."}, "known_errors": ["Too few measurements were found to check this sort of step. Against the barrier to H₂'s desorption from Cu(111), derived from experiments, r²SCAN+rVV10 was 0.10 eV too high (11% of its size). On the same structures the error was 0.01 eV (1%) in rev-vdW-DF2, 0.01 eV (1%) in RPBE.", "In 97 random steps of this kind, searched with one potential, a second search with twice the tries found a path more than 0.1 eV lower, or one with no barrier, in 16, where barriers averaged 0.9 eV. Three slower ones hadn't ended, and neither search can find a mechanism that wasn't among its routes.", "On our structures, mostly of non-metals, VASP's single points repeated 133 of r²SCAN+rVV10's barriers to 0.008 eV on average (1% of their mean size), and 159 reaction energies to 0.012 eV (1%). A finer k-mesh moved such values by under 0.01 eV on average (under 1%), and by 0.17 eV at most.", "Energies are electronic ones, extrapolated to no smearing, with no zero-point, thermal or entropy terms and no spin–orbit coupling. They hold for this slab and coverage, and the slab's size wasn't varied for this case."], "reacting_bonds": {"site_and_mechanism": "from neighbouring sites", "bonds_to_form": ["H71–N66"], "bonds_free_to_break_or_stay": ["H71–Mo52", "H71–Mo53", "H71–Mo56", "N66–Mo52", "N66–Mo64"]}, "outcome": "One saddle was found on the path. The path's largest rise is from the surface before the step to the products apart.", "values": [{"quantity": "barrier", "definition": "The energy of the saddle less that of the surface before the step. The path itself starts 0.04 eV above the latter, and no barrier between those two was calculated.", "eV": {"r²SCAN+rVV10": 1.71, "rev-vdW-DF2": 1.61, "RPBE": 1.56}, "agreement": "The slab's 2 methods with dispersion span 0.10 eV, or 6% of r²SCAN+rVV10's value.", "zero_point_term_to_add_eV": {"r²SCAN+rVV10": -0.01}}, {"quantity": "reverse barrier", "definition": "The energy of the saddle less that of the path's end.", "eV": {"r²SCAN+rVV10": 0.85, "rev-vdW-DF2": 0.82, "RPBE": 1.05}, "agreement": "The slab's 2 methods with dispersion span 0.03 eV, or 4% of r²SCAN+rVV10's value.", "zero_point_term_to_add_eV": {"r²SCAN+rVV10": -0.22}}, {"quantity": "largest rise", "definition": "Each method's own largest rise from one state to a later one, between the reactants and the products, among the states that it calculated. In r²SCAN+rVV10 it's from the surface before the step to the products apart.", "eV": {"r²SCAN+rVV10": 2.31, "rev-vdW-DF2": 2.1, "RPBE": 1.56}, "agreement": "The slab's 2 methods with dispersion span 0.21 eV, or 9% of r²SCAN+rVV10's value.", "zero_point_term_to_add_eV": {"r²SCAN+rVV10": 0.14}}, {"quantity": "reaction energy", "definition": "The energy of the products apart less that of the surface before the step. It's negative where the step releases energy. The surface after was relaxed from this path's end, and may not be in its lowest form.", "eV": {"r²SCAN+rVV10": 2.31, "rev-vdW-DF2": 2.1, "RPBE": 0.98}, "agreement": "The slab's 2 methods with dispersion agree on the sign, and span 0.21 eV, or 9% of r²SCAN+rVV10's value. RPBE, without dispersion, has the same sign as r²SCAN+rVV10.", "zero_point_term_to_add_eV": {"r²SCAN+rVV10": 0.14}}, {"quantity": "reaction energy before anything leaves", "definition": "The energy of the path's end less that of the surface before the step.", "eV": {"r²SCAN+rVV10": 0.86, "rev-vdW-DF2": 0.79, "RPBE": 0.51}, "agreement": "The slab's 2 methods with dispersion agree on the sign, and span 0.07 eV, or 8% of r²SCAN+rVV10's value. RPBE, without dispersion, has the same sign as r²SCAN+rVV10.", "zero_point_term_to_add_eV": {"r²SCAN+rVV10": 0.21}}, {"quantity": "desorption energy of what leaves", "definition": "The energy of the products apart less that of the path's end. It includes the surface's relaxation afterwards, and no barrier to it was searched for.", "eV": {"r²SCAN+rVV10": 1.44, "rev-vdW-DF2": 1.31, "RPBE": 0.47}, "agreement": "The slab's 2 methods with dispersion agree on the sign, and span 0.13 eV, or 9% of r²SCAN+rVV10's value. RPBE, without dispersion, has the same sign as r²SCAN+rVV10.", "zero_point_term_to_add_eV": {"r²SCAN+rVV10": -0.06}}], "rate_constants": {"about": "log₁₀ of rates in s⁻¹ over one saddle at one site, by harmonic transition-state theory. Each takes its method's energies, and r²SCAN+rVV10's quantum vibrations of the atoms that the zero-point terms cover, with those under 50 cm⁻¹ raised to that. The spread is that of the methods with dispersion. It isn't the whole error, since tunnelling, other paths, anharmonic motion and the other atoms' entropy are left out. None is given where a barrier is too low for the theory, or from a molecule that the method binds by under 3kT. They haven't been checked against measurements, and aren't rates of growth or etching.", "tables": [{"of": "From the surface before the step over the saddle. The products lie above this saddle, so the whole step can be far slower.", "rates": [{"celsius": 100, "log10_per_second": {"r²SCAN+rVV10": -9.9, "rev-vdW-DF2": -8.6, "RPBE": -7.8}, "spread_in_decades": 1.3}, {"celsius": 200, "log10_per_second": {"r²SCAN+rVV10": -5.0, "rev-vdW-DF2": -3.9, "RPBE": -3.3}, "spread_in_decades": 1.1}, {"celsius": 300, "log10_per_second": {"r²SCAN+rVV10": -1.7, "rev-vdW-DF2": -0.9, "RPBE": -0.4}, "spread_in_decades": 0.8}, {"celsius": 400, "log10_per_second": {"r²SCAN+rVV10": 0.5, "rev-vdW-DF2": 1.3, "RPBE": 1.7}, "spread_in_decades": 0.8}]}, {"of": "Backwards from the path's end over the saddle. The molecule can desorb instead, so this doesn't rank gases by how readily they react.", "rates": [{"celsius": 100, "log10_per_second": {"r²SCAN+rVV10": 3.9, "rev-vdW-DF2": 4.3, "RPBE": 1.2}, "spread_in_decades": 0.4}, {"celsius": 200, "log10_per_second": {"r²SCAN+rVV10": 5.8, "rev-vdW-DF2": 6.1, "RPBE": 3.7}, "spread_in_decades": 0.3}, {"celsius": 300, "log10_per_second": {"r²SCAN+rVV10": 7.1, "rev-vdW-DF2": 7.3, "RPBE": 5.3}, "spread_in_decades": 0.2}, {"celsius": 400, "log10_per_second": {"r²SCAN+rVV10": 7.9, "rev-vdW-DF2": 8.1, "RPBE": 6.4}, "spread_in_decades": 0.2}]}]}, "notes": ["A separate search over sites and conformers found no product of this equation alone that lies more than 0.05 eV below this path's.", "rev-vdW-DF2's values are less sure, since the program warned of the path's end (density in vacuum).", "RPBE's values are less sure, since the program warned of the path's end (density in vacuum)."], "states": {"about": "All of these are r²SCAN+rVV10's, unless a key names another method. An atom's number is its place in the cell, and a bonded neighbour is any atom within about 1.3 times the sum of the covalent radii, which at a saddle can be a mere contact. Energies count from the surface before the step, with any arriving gas far away. An imaginary wavenumber is from DFT's curvature along a direction that the optimiser's model gave, so its size is a lower limit. Where a molecule has no bound empty level, its LUMO is a state of its box. A d band's centre is taken from 10 eV below the Fermi level to 5 eV above. The dipole is the whole cell's, and is positive where its positive end is on top.", "in_order": [{"state": "the surface before the step", "is": "a minimum", "energy_eV": 0.0, "lengths_Å": {"H71–N66": 3.04, "H71–Mo52": 2.03, "H71–Mo53": 2.04, "H71–Mo56": 1.92, "N66–Mo52": 2.19, "N66–Mo64": 2.19}, "bonded_neighbours_Å": {"Mo52": "H71 2.03, N66 2.19, 10 Mo at 2.68 to 3.20", "Mo53": "H71 2.04, 10 Mo at 2.66 to 3.20", "Mo56": "H71 1.92, 10 Mo at 2.65 to 3.15", "Mo64": "N66 2.19, 10 Mo at 2.68 to 3.20", "N66": "C67 1.47, C65 1.47, Mo64 2.19, Mo52 2.19", "H71": "Mo56 1.92, Mo52 2.03, Mo53 2.04"}, "bader_charges_e": {"Mo52": 0.4, "Mo53": 0.08, "Mo56": 0.1, "Mo64": 0.26, "N66": -1.17, "H71": -0.49}, "work_function_eV": 4.11, "d_band_centres_from_the_fermi_level_eV": {"Mo52": -0.44, "Mo53": -0.45, "Mo56": -0.42, "Mo64": -0.33}, "dipole_e_Å": 0.45}, {"state": "the path's start", "is": "a minimum", "energy_eV": 0.04, "lengths_Å": {"H71–N66": 2.94, "H71–Mo52": 1.93, "H71–Mo53": 3.72, "H71–Mo56": 2.03, "N66–Mo52": 2.21, "N66–Mo64": 2.17}, "other_bonds_since_the_reactants": "Mo51–H71 formed"}, {"state": "the saddle", "is": "a saddle", "energy_eV": 1.71, "lengths_Å": {"H71–N66": 1.36, "H71–Mo52": 1.87, "H71–Mo53": 4.45, "H71–Mo56": 3.59, "N66–Mo52": 2.44, "N66–Mo64": 2.27}, "angles_deg": {"Mo52–H71–N66": 97, "Mo53–H71–N66": 96, "Mo56–H71–N66": 133, "Mo52–N66–H71": 49, "Mo64–N66–H71": 108}, "imaginary_wavenumber_per_cm": 1309, "bonded_neighbours_Å": {"Mo52": "H71 1.87, N66 2.44, 10 Mo at 2.64 to 3.19", "Mo53": "10 Mo at 2.64 to 3.19", "Mo56": "10 Mo at 2.65 to 3.15", "Mo64": "N66 2.27, 10 Mo at 2.67 to 3.20", "N66": "C67 1.48, C65 1.48, Mo64 2.27, Mo52 2.44", "H71": "Mo52 1.87"}, "bader_charges_e": {"Mo52": 0.1, "Mo53": -0.07, "Mo56": -0.06, "Mo64": 0.21, "N66": -1.08, "H71": 0.01}, "work_function_eV": 3.96, "dipole_e_Å": 0.55}, {"state": "the path's end", "is": "a minimum", "energy_eV": 0.86, "lengths_Å": {"H71–N66": 1.02, "H71–Mo52": 3.09, "H71–Mo53": 4.86, "H71–Mo56": 5.08, "N66–Mo52": 3.63, "N66–Mo64": 2.32}, "bonded_neighbours_Å": {"Mo52": "10 Mo at 2.62 to 3.17", "Mo53": "10 Mo at 2.65 to 3.14", "Mo56": "10 Mo at 2.66 to 3.14", "Mo64": "N66 2.32, 10 Mo at 2.72 to 3.17", "N66": "H71 1.02, C65 1.47, C67 1.48, Mo64 2.32", "H71": "N66 1.02"}, "bader_charges_e": {"Mo52": -0.1, "Mo53": -0.07, "Mo56": -0.08, "Mo64": 0.2, "N66": -1.09, "H71": 0.37}, "work_function_eV": 3.84, "dipole_e_Å": 0.63}, {"state": "the surface after the step", "is": "a minimum", "bonded_neighbours_Å": {"Mo52": "10 Mo at 2.65 to 3.14", "Mo53": "10 Mo at 2.65 to 3.14", "Mo56": "10 Mo at 2.65 to 3.15", "Mo64": "10 Mo at 2.65 to 3.14"}, "bader_charges_e": {"Mo52": -0.07, "Mo53": -0.07, "Mo56": -0.07, "Mo64": -0.07}, "work_function_eV": 4.74, "dipole_e_Å": 0.08}, {"state": "the leaving gas", "is": "a molecule of C₂H₇N", "lengths_Å": {"H71–N66": 1.01}, "bonded_neighbours_Å": {"N66": "H71 1.01, C65 1.45, C67 1.45", "H71": "N66 1.01"}, "bader_charges_e": {"N66": -1.03, "H71": 0.34}, "homo_lumo_gap_eV": {"r²SCAN+rVV10": 5.14}}]}, "structures": {"about": "Positions in Å of the reacting groups and the atoms that hold them, with the vacuum along +z. The slab is periodic in its plane, so two bonded atoms may be printed a cell apart. The minima and saddles are r²SCAN+rVV10's.", "the path's start": "Mo51 5.49 -0.02 12.59; Mo52 4.50 2.53 12.69; Mo53 6.36 5.12 12.58; Mo56 7.24 2.56 12.62; Mo64 1.82 2.62 12.68; C65 3.10 1.40 15.30; N66 3.13 2.57 14.42; C67 3.19 3.74 15.31; H68 2.22 1.43 15.96; H69 3.05 0.45 14.74; H70 4.01 1.33 15.91; H71 5.84 1.63 13.75; H72 4.08 3.69 15.95; H73 2.30 3.80 15.94; H74 3.23 4.69 14.76", "the saddle": "Mo51 5.45 0.01 12.62; Mo52 4.52 2.51 12.62; Mo53 6.35 5.13 12.58; Mo56 7.26 2.56 12.59; Mo64 1.83 2.62 12.70; C65 2.61 1.12 15.38; N66 3.08 2.27 14.57; C67 3.34 3.37 15.52; H68 1.59 1.31 15.72; H69 2.60 0.17 14.81; H70 3.27 0.95 16.23; H71 4.21 1.59 14.21; H72 4.14 3.09 16.21; H73 2.43 3.59 16.08; H74 3.65 4.27 14.98", "the path's end": "Mo51 5.45 0.00 12.59; Mo52 4.56 2.57 12.56; Mo53 6.36 5.13 12.59; Mo56 7.26 2.57 12.59; Mo64 1.80 2.57 12.72; C65 1.76 1.29 15.73; N66 1.90 2.59 15.04; C67 1.08 3.61 15.72; H68 0.75 0.92 15.57; H69 2.47 0.58 15.31; H70 1.95 1.40 16.80; H71 2.88 2.88 15.13; H72 1.29 3.63 16.80; H73 0.02 3.39 15.56; H74 1.29 4.60 15.29"}, "run_times": ["search for the lowest product with the learned potential PET-MAD and D3(BJ), 2 runs (74 atoms): 67 to 122 s each on 16 vCPUs (AMD EPYC, Intel Xeon).", "first guesses at the step's saddles with the learned potential PET-MAD and D3(BJ), 2 runs (74 atoms): 210 to 309 s each on 16 vCPUs (AMD EPYC).", "relaxations with a learned potential, and not DFT, 2 runs (64 to 74 atoms): 5 to 34 s each on one shared H100.", "checks of the proposed structures with the learned potential PET-MAD and D3(BJ), 3 runs (74 atoms): 20 to 84 s each on 8 vCPUs (AMD EPYC, Intel Xeon).", "r²SCAN+rVV10 relaxation in our DFT code, with the learned potential PET-MAD choosing the steps, 9 runs (64 to 74 atoms): 84 to 233 s each on 16 vCPUs (AMD EPYC).", "r²SCAN+rVV10 single point in our DFT code, with a search for lower electronic states, 12 runs (64 to 74 atoms): 437 to 933 s each on 16 vCPUs (AMD EPYC, Intel Xeon).", "r²SCAN+rVV10 relaxation of a molecule in our DFT code, with the learned potential PET-MAD choosing the steps, 3 runs (10 atoms): 24 to 27 s each on 8 vCPUs (AMD EPYC).", "r²SCAN+rVV10 single point of a molecule in our DFT code, with a search for lower electronic states, 3 runs (10 atoms): 20 to 23 s each on 8 vCPUs (AMD EPYC).", "search for the step's paths with the learned potential PET-MAD and D3(BJ) (74 atoms): 1,714 s on 16 vCPUs (AMD EPYC).", "searches for saddles and their ends with a learned potential, and not DFT, 3 runs (74 atoms): 12 to 68 s each on one shared H100.", "turning groups about their bonds, with no energies: 3 s on 4 vCPUs (Intel Xeon).", "r²SCAN+rVV10 search for saddles and their ends in our DFT code, with the learned potential PET-MAD choosing the steps (74 atoms): 3,335 s on 16 vCPUs (AMD EPYC).", "rev-vdW-DF2 single point of a molecule in our DFT code, with a search for lower electronic states (10 atoms): 15 s on 8 vCPUs (AMD EPYC).", "RPBE single point of a molecule in our DFT code, with a search for lower electronic states (10 atoms): 11 s on 8 vCPUs (AMD EPYC).", "rev-vdW-DF2 single point in our DFT code, with a search for lower electronic states (74 atoms): 385 s on 16 vCPUs (AMD EPYC).", "RPBE single point in our DFT code, with a search for lower electronic states (74 atoms): 310 s on 16 vCPUs (AMD EPYC).", "rev-vdW-DF2 single points on 3 structures in our DFT code, with a search for lower electronic states (74 atoms): 823 s on 16 vCPUs (AMD EPYC).", "RPBE single points on 3 structures in our DFT code, with a search for lower electronic states (74 atoms): 810 s on 16 vCPUs (AMD EPYC).", "r²SCAN+rVV10 force constants by finite differences in our DFT code, 4 runs (64 to 74 atoms): 867 to 2,517 s each on 16 vCPUs (AMD EPYC).", "r²SCAN+rVV10 force constants by finite differences in our DFT code (10 atoms): 154 s on 8 vCPUs (AMD EPYC)."]}